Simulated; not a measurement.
{"formula": "RbZn2F6", "space_group": "P-31m", "property": "plasma frequency and Fermi velocity", "method": {"name": "r²SCAN", "program": "The DFT code and BoltzTraP2 26.3.1", "known_error": "In our tests on 28 metals, its plasma frequencies missed the measured ones by 13% in the median and were mostly too high, most of all in the magnets Fe and FeSn, at 1.7 and 2.6 times the measured."}, "notes": ["BoltzTraP2 interpolated the bands from 485 irreducible k-points. The sums over the Fermi surface are at 300 K, without spin–orbit coupling. The plasma frequency is Drude's, unscreened. All electrons are taken to have one mean free path λ, which isn't calculated. Correlations that make electrons heavier are left out.", "These are the figures of the magnetic order that is given, and can change much with that order.", "The remaining notes are on the crystal's structure and ground state.", "Without a U, r²SCAN can turn an insulating oxide or halide with moments into a metal.", "r²SCAN can give a metal moments that are too large, or that the real one lacks, and can choose the wrong order."], "caution": "Some of these results are doubtful; see the notes after them.", "structure": {"cell": {"a": 5.289, "c": 6.062}, "sites": [["Rb", "1a", 0, 0, 0], ["Zn", "2d", "1/3", "2/3", 0.5], ["F", "6k", 0.3888, 0, 0.3174]], "relaxed_in": "r²SCAN", "starting_structure": "a calculated one from the Alexandria database"}, "values": {"plasma_frequency_eV": 0.39, "rms_fermi_velocity_1e5_m_per_s": 0.48, "resistivity_times_mean_free_path_1e-16_ohm_m2": 183, "lowest_plasma_frequency_eV": 0.08, "highest_plasma_frequency_eV": 0.47, "resistivity_times_mean_free_path_along_best_axis_1e-16_ohm_m2": 124, "resistivity_times_mean_free_path_along_worst_axis_1e-16_ohm_m2": null, "spin_polarisation_of_current_percent": -100}, "ground_state": {"method": "r²SCAN", "program": "dft", "energy_above_hull_meV_per_atom": 42, "magnetic_order": "ferromagnetic", "kind_of_order_is_decided_in_this_method": false}, "notes_on_the_results": {"notes": ["The plasma frequency is 0.47 eV in the ab plane and 0.08 along c, with a root mean square of 0.39.", "The resistivity times λ is 124 × 10⁻¹⁶ Ω m² in the ab plane and 3100 along c, with a harmonic mean of 183. A product of over 999 isn't given as a value, since it is only rough, and the k-mesh's noise can make it far too low.", "The mean plasma frequency is 0.00 eV for the majority spin and 0.39 eV for the minority spin, which add in squares. In these sums the two spins have 0.00 and 0.41 states per eV and atom. With one relaxation time, the current's spin polarisation is 100%, in favour of the minority spin.", "A plasma frequency under 0.2 eV may be mostly the k-mesh's noise.", "The remaining notes are on the crystal's structure and ground state.", "The crystal lies 42 meV per atom above another structure of this formula, one built by analogy with a form of RbFe₂F₆, in space group Pnma.", "The magnetic order is undecided, since the lowest states are too close to rank with confidence.", "The Zn ions lie on a symmetry axis and, by a rough count from the net moment, may have their d level partly filled. Uniform strains that split it led to no clearly lower state, but no run started from a Jahn–Teller distortion that alternates from ion to ion. So r²SCAN could have missed a gap that needs such a distortion, or an order of the orbitals or charges."]}, "run_times": {"this_property": ["r²SCAN single point with band energies, 5 runs (9 atoms, 648 k-points, spin-polarised): from 17 s to 37 s (both of those: bands at 320 k-points) on 16 vCPUs (Intel Xeon), summing to 1.9 min.", "BoltzTraP2, band interpolation and Boltzmann transport, 3 runs (9 atoms, 6 bands): from 3 s (185 irreducible k-points) to 5 s (485 irreducible k-points) on 4 vCPUs (AMD EPYC), summing to 12 s.", "Together these used 32 vCPU-minutes."]}}